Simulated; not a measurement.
{"formula": "Sr2ScGaO5", "space_group": "Ima2", "property": "point defect", "of": {"defect": "O vacancy", "site": ["O", "8c", 0.012, 0.7465, 0.2459]}, "method": {"name": "r²SCAN supercell at one k-point, searched from several starting structures in PBEsol, corrected for its size, and set against HSE06's band edges", "program": "VASP 6.6.1, with our DFT code for the band edges and the permittivity, and pydefect 0.10.1 for the correction", "known_error": "Seven anion vacancies' levels were 0.6 eV from measured ones on average; formation energies were 0.5 eV off for Schottky and Frenkel pairs, nearly all in halides, and a like calculation of neutral oxygen vacancies was 0.8 eV off."}, "notes": ["The remaining notes are on the crystal's structure and ground state.", "The gap in r²SCAN is typically 20 to 30% too narrow, by our tests."], "caution": "Some of these results are doubtful; see the notes after them.", "structure": {"cell": {"a": 15.112, "b": 5.925, "c": 5.697}, "sites": [["Sr", "8c", 0.1116, 0.0205, 0], ["Sc", "4a", 0, 0, 0.4937], ["Ga", "4b", 0.25, 0.5722, 0.0238], ["O", "4b", 0.25, 0.6592, 0.3447], ["O", "8c", 0.012, 0.7465, 0.2459], ["O", "8c", 0.1441, 0.0663, 0.4721]], "relaxed_in": "r²SCAN", "starting_structure": "a calculated one from the Materials Project"}, "values": {"host_band_gap_eV": 4.5, "stable_charges": [2, 1, 0], "further_charges_may_be_stable": true, "transition_levels": [{"charges": "+2/+1", "above_valence_band_eV": 3.04, "below_conduction_band_eV": 1.47}, {"charges": "+1/0", "above_valence_band_eV": 4.07, "below_conduction_band_eV": 0.43}], "formation_energy_with_fermi_level_at_valence_band_top_eV": {"+2": -4.02, "+1": -0.98, "0": 3.09}, "formation_energy_with_fermi_level_in_mid_gap_eV": 0.48, "growth_for_these_energies": {"favours_the_defect": "most", "chemical_potentials_from_elements_at_0_K_eV": {"O": -3.93}, "in_equilibrium_with": ["solid SrSc₂O₄ from the Materials Project", "solid SrGa₄ from the Materials Project", "solid SrO from the Materials Project"]}, "opposite_growth": {"chemical_potentials_from_elements_at_0_K_eV": {"O": -1.1}, "in_equilibrium_with": ["O₂ gas at 1000 K and 1 bar"], "adds_to_formation_energy_eV": 2.83}, "unpaired_electrons": {"+2": 0, "+1": 1, "0": 0}, "capture_of_a_carrier": {"charge_before": 1, "captures": "hole", "zero_phonon_line_eV": 3.04, "relaxation_energy_eV": 1.03, "mean_phonon_energy_meV": 55, "huang_rhys_factor": 18.7, "classical_barrier_to_nonradiative_capture_eV": 0.97, "emission_peak_if_radiative_eV": 2.01, "emission_width_at_300_K_eV": 0.63}}, "ground_state": {"method": "r²SCAN", "program": "our DFT code", "energy_above_hull_meV_per_atom": 0, "magnetic_order": "none"}, "notes_on_the_results": {"notes": ["Charges from +2 to 0 were calculated, in a supercell of 90 atoms whose images lie 11.8 Å apart. There, at one mean-value k-point, away from Γ, VASP relaxed eight defect structures with PBEsol, and then, with r²SCAN, the best at each charge that the defect held. A relaxation stops, often at its first step in the second functional, once it is predicted to gain under 4 meV more in the first or 8 meV in the second, and that gain is counted. One that runs out of steps may have up to 50 meV left. The size correction (after Kumagai and Oba) uses a static permittivity of 12 to 21 by axis. Of three sites it is on the one that is lowest at a charge of +2, by 0.96 and 1.90 eV in PBEsol. Its other charges were started only there, and on another site its levels may differ.", "Aligned by the mean electrostatic potential, HSE06's valence-band top lies 0.76 eV below r²SCAN's, and its conduction-band bottom 0.33 eV above r²SCAN's, whose gap is 3.41 eV with the supercell's settings. Unless it is said below, a deep level stays put while those edges move, so its depth changes by that edge's shift.", "At a charge of +2, its 2 nearest Sc (at first 2.06 Å away) move about 0.15 Å outwards. At a charge of +1, with one unpaired electron and 45% of the atoms' spin on two Sc, its 2 nearest Sc (at first 2.06 Å away) move about 0.05 Å outwards. At a charge of 0, its 2 nearest Sc (at first 2.06 Å away) move by under 0.05 Å on average.", "At a charge of +1 the defect can capture a hole from the valence-band top, which frees 3.04 eV. The atoms then move, by 2.5 amu^½ Å in mass-weighted distance, and give 1.03 eV to phonons, so the emission peaks at 2.01 eV. Of that relaxation, 0.37 eV is the correction for the cell's size, mostly for the ions' polarisation beyond it. The motion and its forces are only those within the cell. By the forces that set off that motion, the phonons' mean energy is 55 meV, and so the Huang–Rhys factor is 19. That makes the band 0.56 eV wide at half its height in the cold, and 0.63 eV at 300 K. The two states' parabolas cross 0.97 eV up, which is the classical barrier to capture without light. Any error in HSE06's gap passes into these energies. Stiff modes rule the phonons' mean energy, so the Huang–Rhys factor is a lower bound. The hole is taken from its band's edge, though by this method it first traps itself in this crystal, by 0.45 eV, which would lower the zero-phonon line by as much. In our tests in GaN, this method's emission peaks were 0.15 to 0.9 eV too low.", "No run was made at a negative charge, since the search stops where PBEsol shows no level of the defect's own for more electrons, so such a state isn't ruled out.", "A separate search, for the crystal's neutral vacancies, which our DFT code relaxed from a learned potential's guesses, found this defect lower, with a formation energy at the valence-band top of 0.65 eV at a charge of 0, though perhaps on another site. So a stable charge or a level may be missing or wrong here.", "O₂ is taken as no richer than at 1000 K and 1 bar, and all else is at 0 K. With the Fermi level less than 2.01 eV above the valence-band top its energy is below zero, so it would form until it had pushed the Fermi level back.", "HSE06 often makes so wide a gap too narrow, by a few tenths of an eV or, in the widest, by over 2 eV, so levels may lie further from one edge or both than is given, and one just inside the true gap may be missed. The edges' error also passes into the formation energies of charged states, and of those with a shallow or localised carrier."]}, "run_times": {"this_property": ["Our DFT code, r²SCAN single point (18 atoms, 32 k-points): 11 s on 4 vCPUs (AMD EPYC).", "Our DFT code, HSE06 single point (18 atoms, 32 k-points): 54 s on 16 vCPUs (AMD EPYC).", "Our DFT code, r²SCAN single point with band energies (18 atoms, 75 k-points, bands at 4 k-points): 16 s on 4 vCPUs (AMD EPYC).", "Our DFT code, r²SCAN DFPT Γ-point phonons, permittivity and Born charges with their ground state (18 atoms, 32 k-points, further k-points of its own for the field's response): 6.7 min on 4 vCPUs (AMD EPYC 7R43).", "pydefect, finite-size charge corrections, 9 runs: 2 to 3 s each on 4 vCPUs (AMD EPYC), summing to 23 s.", "Its runs, timed or not, include those on the perfect crystal, and any on an element, but not those behind its hull of competing phases."]}}